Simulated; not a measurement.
{"formula": "Y6TeSe5", "space_group": "C2/m", "property": "electric field gradients and quadrupole couplings", "method": {"name": "r²SCAN+rVV10", "program": "dft", "known_error": "In our tests on 74 crystals, 83 quadrupole couplings of various elements lay typically 10% from the measured ones, and within 25% four times in five, though small ones can be far off."}, "notes": ["The gradients are for atoms at rest. Vzz is the tensor's principal value of largest size. A site's number counts its element's sites in the structure's order.", "Spin–orbit coupling is left out, which can move the gradients at and beside Te. In our tests it moved some heavy elements' by next to nothing, and Bi's in Bi₂Se₃ by over half."], "caution": "Some of these results are doubtful; see the notes after them.", "values": {"sites": {"Y1": {"Vzz_1e21_V_per_m2": -0.89, "asymmetry": 0.53}, "Y2": {"Vzz_1e21_V_per_m2": -0.84, "asymmetry": 0.75}, "Te": {"Vzz_1e21_V_per_m2": -1.19, "asymmetry": 0.44}, "Se1": {"Vzz_1e21_V_per_m2": -3.01, "asymmetry": 0.8, "Vzz_axis": "towards a neighbouring Y"}, "Se2": {"Vzz_1e21_V_per_m2": 1.27, "asymmetry": 0.16, "Vzz_axis": "along c"}, "Se3": {"Vzz_1e21_V_per_m2": 1.81, "asymmetry": 0.24, "Vzz_axis": "at 77° to its shortest bond (to Y)"}}}, "structure": {"cell": {"a": 7.129, "b": 12.326, "c": 7.12, "beta": 109.57}, "sites": [["Y", "4i", 0.2608, 0, 0.7371], ["Y", "8j", 0.2361, 0.3264, 0.7287], ["Te", "2a", 0, 0, 0], ["Se", "2d", 0, 0.5, 0.5], ["Se", "4g", 0, 0.3316, 0], ["Se", "4h", 0, 0.1591, 0.5]], "relaxed_in": "r²SCAN+rVV10", "starting_structure": "a calculated one from the Alexandria database"}, "ground_state": {"method": "r²SCAN+rVV10", "program": "dft", "energy_above_hull_meV_per_atom": 28, "magnetic_order": "none"}, "notes_on_the_results": {"notes": ["By Löwdin's projections, Se1's p orbital along the axis of Vzz holds 1.55 electrons, and the two across it 1.54 each on average; Se2's p orbital along the axis of Vzz holds 1.56 electrons, and the two across it 1.58 each on average; Se3's p orbital along the axis of Vzz holds 1.53 electrons, and the two across it 1.55 each on average. These counts move charge from anions to cations, so they compare only between sites with like neighbours, and to about 0.03 electron. In our tests an imbalance of under 0.2 electron followed the gradient poorly.", "At Y1, Y2 and Te, a coarser mesh of k-points may change the gradient by up to a quarter, or by 0.04 × 10²¹ V/m² where it is small."]}, "run_times": {"this_property": ["r²SCAN+rVV10 single point with electric field gradients, 2 runs (12 atoms): 17 s (288 k-points) and 35 s (9×9×9 k-mesh) on 16 vCPUs (AMD EPYC).", "r²SCAN+rVV10 single point (12 atoms, 288 k-points): 25 s on 16 vCPUs (AMD EPYC).", "Together these used 21 vCPU-minutes."]}}